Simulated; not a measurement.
{"formula": "TaNiRhIr", "space_group": "Pmmm", "property": "relaxed structure and formation energy", "method": {"name": "r²SCAN", "program": "dft", "known_error": "On magnetic metals in our tests, it missed measured formation enthalpies by 0.08 eV per atom and volumes by 2% on average. Its competing phases and elements may have used any of our builds. Put on one zero, their energies agreed within 0.13 meV per atom in nine of ten, but about one magnetic run in fifty ended in another state."}, "notes": ["A learned potential took the relaxation's first steps, and DFT finished it. No distortion of lower symmetry was looked for, except any that an order of spins or orbitals brings, so the crystal may be unstable against one.", "The values with spin–orbit coupling rest on a further run, with no atom moved and the spins started along c. All the others leave it out.", "The hull is built from a list of measured and predicted phases of these elements, in the same method. Most of those were relaxed by a learned potential and then loosely by DFT, which in a few left the potential's cell as it was.", "In our tests the cohesive energies of 22 transition metals missed by 0.4 eV per atom on average, and a compound carries its elements' errors in proportion.", "The states at the Fermi level are averaged over about 0.1 eV.", "The formation energy is relative to bcc Ta, ferromagnetic fcc Ni, fcc Rh and fcc Ir.", "Our list of phases has no other structure of this formula, so none was compared.", "r²SCAN can give a metal moments that are too large, or that the real one lacks, and can choose the wrong order."], "structure": {"cell": {"a": 3.692, "b": 3.882, "c": 3.876}, "sites": [["Ta", "1a", 0, 0, 0], ["Ni", "1g", 0, 0.5, 0.5], ["Rh", "1f", 0.5, 0.5, 0], ["Ir", "1d", 0.5, 0, 0.5]], "relaxed_in": "r²SCAN", "before_relaxation": {"source": "a calculated one from the Alexandria database", "space_group": "Pmmm", "cell": {"a": 3.736, "b": 3.902, "c": 3.912}, "sites": [["Ta", "1a", 0, 0, 0], ["Ni", "1g", 0, 0.5, 0.5], ["Rh", "1f", 0.5, 0.5, 0], ["Ir", "1d", 0.5, 0, 0.5]]}}, "values": {"formation_energy_eV_per_atom": -0.574, "energy_above_hull_meV_per_atom": 17, "cohesive_energy_eV_per_atom": 6.87, "band_gap_eV": 0.0, "states_at_fermi_level_per_eV_per_atom": 0.36, "unenhanced_sommerfeld_coefficient_mJ_per_K2_per_mol_of_atoms": 0.85, "density_g_per_cm3": 15.98, "volume_Å3_per_atom": 13.89, "magnetic_order": "ferromagnetic", "kind_of_order_is_decided_in_this_method": true, "net_moment_μB_per_formula_unit": 0.68, "formation_energy_with_spin_orbit_eV_per_atom": -0.576, "band_gap_with_spin_orbit_eV": 0.0, "states_at_fermi_level_with_spin_orbit_per_eV_per_atom": 0.38, "dimensions_of_bonding": 3, "is_polar": false, "nearest_neighbours_Å": {"Ni–Rh": 2.68, "Ta–Ir": 2.68}, "neighbours": {"Ta": "4 Ir at 2.68 Å, 4 Rh at 2.68 Å and 4 Ni at 2.74 Å [cuboctahedron]", "Ni": "4 Rh at 2.68 Å, 4 Ir at 2.68 Å and 4 Ta at 2.74 Å [cuboctahedron]", "Rh": "4 Ni at 2.68 Å, 4 Ta at 2.68 Å and 4 Ir at 2.74 Å [cuboctahedron]", "Ir": "4 Ta at 2.68 Å, 4 Ni at 2.68 Å and 4 Rh at 2.74 Å [cuboctahedron]"}, "shortest_distances_of_other_pairs_Å": {"Ta–Ta": 3.69, "Ni–Ni": 3.69, "Rh–Rh": 3.69, "Ir–Ir": 3.69}, "lowest_mixture_of_other_formulas": [{"formula": "TaNi2Ir", "space_group": "Cmcm", "share_of_atoms": 0.5, "formation_energy_eV_per_atom": -0.496, "structure_is_from": "OQMD"}, {"formula": "Ta2Rh3Ir3", "space_group": "Pmmm", "share_of_atoms": 0.333, "formation_energy_eV_per_atom": -0.706, "structure_is_from": "OQMD"}, {"formula": "TaRh3", "space_group": "Pm-3m", "share_of_atoms": 0.167, "formation_energy_eV_per_atom": -0.649, "structure_is_from": "the Materials Project"}], "energy_above_that_mixture_meV_per_atom": 17}, "run_times": {"relaxation_and_ground_state": ["The learned potential PET-OMat, first guess at the structure, which DFT may not use (4 atoms): 8 s on 4 vCPUs (AMD EPYC).", "r²SCAN single point, 14 runs: from 7 s (4 atoms, 150 k-points, spin-polarised) to 44 s (8 atoms, 294 k-points, spin-polarised, light settings) on 4 vCPUs (AMD EPYC), summing to 3.1 min.", "r²SCAN single point (8 atoms, 2,025 k-points, spin-polarised): 46 s on 16 vCPUs (AMD EPYC).", "r²SCAN relaxation, 4 runs (spin-polarised): from 8 s (4 atoms, 640 k-points, 5 steps) to 25 s (8 atoms, 7×7×7 k-mesh, 5 steps) on 16 vCPUs (AMD EPYC), summing to 80 s.", "r²SCAN single point, 7 runs (8 atoms, spin-polarised, light settings): from 62 s (294 k-points) to 2.1 min (320 k-points) on 4 vCPUs (AMD EPYC), summing to 10 min.", "r²SCAN single point, 2 runs (8 atoms, spin-polarised): 25 s (7×7×7 k-mesh, light settings) and 74 s (2,025 k-points) on 16 vCPUs (AMD EPYC).", "r²SCAN single point with band energies (4 atoms, 4,050 k-points, bands at 559 k-points, spin-polarised): 18 s on 16 vCPUs (AMD EPYC).", "r²SCAN single point with density of states (4 atoms, 2,662 k-points, spin-polarised): 13 s on 16 vCPUs (AMD EPYC).", "r²SCAN+SOC single point with density of states (4 atoms, 2,662 k-points): 41 s on 16 vCPUs (AMD EPYC).", "Together these used 2.2 vCPU-hours."]}}